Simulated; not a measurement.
{"formula": "Rb2MoI2Cl4", "space_group": "I4/mmm", "property": "altermagnetism and spin splitting", "method": {"name": "r²SCAN+U+rVV10 (U = 2.7 eV on Mo)", "program": "dft", "known_error": "Its classing of a given order agreed with a second analysis for all 137 antiferromagnets in our tests, so it is as sure as the calculated order and structure."}, "notes": ["The values leave out spin–orbit coupling.", "The remaining notes are on the crystal's structure and ground state.", "r²SCAN+U+rVV10 can choose the wrong magnetic order, or give one to a crystal that really has none."], "caution": "The crystal's structure or ground state is in some doubt; see the notes after the results.", "structure": {"cell": {"a": 7.385, "c": 10.691}, "sites": [["Rb", "4d", 0, 0.5, 0.25], ["Mo", "2a", 0, 0, 0], ["I", "4e", 0, 0, 0.2622], ["Cl", "8h", 0.2282, 0.2282, 0]], "relaxed_in": "r²SCAN+U+rVV10 (U = 2.7 eV on Mo)", "starting_structure": "a calculated one, made by putting other elements into a structure from the Materials Project or the Crystallography Open Database and relaxing it with the learned potential PET-OMat"}, "values": {"is_altermagnet": false, "largest_spin_moment_within_a_sphere_μB": 1.43}, "ground_state": {"method": "r²SCAN+U+rVV10", "program": "dft", "energy_above_hull_meV_per_atom": 84, "magnetic_order": "antiferromagnetic"}, "notes_on_the_results": {"notes": ["In the calculated order, spins are parallel out to 7.38 Å, and opposed in all of the Mo–Mo pairs at 7.47 Å and in none at 10.44 Å. The real crystal's pattern can be another.", "It isn't an altermagnet, since a translation takes one spin's atoms to the other's, which makes the two spins' bands the same at every k-point. None of the orders that were searched is one.", "The remaining notes are on the crystal's structure and ground state.", "The crystal's relaxation began in space group Fmmm with 9 atoms in the primitive cell, and ended within 0.03 Å of the higher symmetry of space group I4/mmm.", "The gap in r²SCAN+U+rVV10 may be too narrow, but a U on Mo or W can also open a gap in a crystal that is really a metal."]}}